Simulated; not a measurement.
{"formula": "SnTe3O8", "space_group": "Ia-3", "property": "point defect", "of": {"defect": "N on O's site", "site": ["O", "16c", 0.1662, 0.1662, 0.1662]}, "method": {"name": "r²SCAN supercell at one k-point, searched from several starting structures in PBEsol, relaxed in VASP, given its energies by single points in our DFT code, corrected for its size, and set against HSE06's band edges", "program": "VASP 6.6.1 for the supercells' structures, with our DFT code for their energies, our DFT code for the band edges and the permittivity, and pydefect 0.10.1 for the correction", "known_error": "Twenty-four acceptors' levels were 0.26 eV from measured ones on average, and mostly too deep; formation energies were 0.5 eV off for Schottky and Frenkel pairs, nearly all in halides, and a like calculation of neutral oxygen vacancies was 0.8 eV off. All those tests but the oxygen vacancies' had VASP's energies for the supercells, and not our DFT code's. The cells weren't relaxed again in our DFT code, which would usually change the energies only slightly. A capture's relaxation and emission peak are more sensitive to that."}, "notes": ["No charge more positive than +3 was calculated, though it may reach one, so a level may be missing, and the formation energy too high. Only the nearest neighbours are listed, so longer bonds may be left out. HSE06 often makes so wide a gap too narrow, by a few tenths of an eV or, in the widest, by over 2 eV, so levels may lie further from one edge or both than is given, and one just inside the true gap may be missed. The edges' error also passes into the formation energies of charged states, and of those with a shallow or localised carrier.", "The remaining notes are on the crystal's structure and ground state.", "The gap in r²SCAN is typically 20 to 30% too narrow, by our tests."], "caution": "Some of these results are doubtful; see the notes after them.", "structure": {"cell": {"a": 11.256}, "sites": [["Sn", "8a", 0, 0, 0], ["Te", "24d", 0.2024, 0, 0.25], ["O", "16c", 0.1662, 0.1662, 0.1662], ["O", "48e", 0.0674, 0.1391, 0.5966]], "relaxed_in": "r²SCAN", "starting_structure": "a measured one from the Crystallography Open Database"}, "values": {"host_band_gap_eV": 4.65, "stable_charges": null, "transition_levels": [{"charges": "+3/+2", "above_valence_band_eV": null, "below_conduction_band_eV": null}, {"charges": "+2/+1", "above_valence_band_eV": null, "below_conduction_band_eV": null}, {"charges": "+1/-1", "above_valence_band_eV": null, "below_conduction_band_eV": null}], "formation_energy_with_fermi_level_at_valence_band_top_eV": {"+3": null, "+2": 0.41, "+1": null, "0": 3.9, "-1": 5.41}, "formation_energy_with_fermi_level_in_mid_gap_eV": 3.09, "growth_for_these_energies": {"favours_the_defect": "most", "chemical_potentials_from_elements_at_0_K_eV": {"N": -1.03, "O": -1.62}, "in_equilibrium_with": ["N₂ gas at 1000 K and 1 bar", "elemental Te", "solid SnO₂ from the Materials Project"]}, "unpaired_electrons": {"+3": null, "+2": 1, "+1": 0, "-1": 0}, "capture_of_a_carrier": {"charge_before": 0, "captures": "electron", "zero_phonon_line_eV": 3.14, "relaxation_energy_eV": 1.3, "mean_phonon_energy_meV": 46, "huang_rhys_factor": 28.0, "classical_barrier_to_nonradiative_capture_eV": 0.65, "emission_peak_if_radiative_eV": 1.84, "emission_width_at_300_K_eV": 0.68}}, "ground_state": {"method": "r²SCAN", "program": "our DFT code", "energy_above_hull_meV_per_atom": 0, "magnetic_order": "none"}, "notes_on_the_results": {"notes": ["Charges from +3 to −1 were calculated, in a supercell of 48 atoms whose images lie 9.7 Å apart. There, at one mean-value k-point, away from Γ, VASP relaxed 19 defect structures with PBEsol, and then, with r²SCAN, the best at each charge that the defect held. A relaxation stops, often at its first step in the second functional, once it is predicted to gain under 4 meV more in the first or 8 meV in the second, and that gain is counted. One that runs out of steps may have up to 50 meV left. The size correction (after Kumagai and Oba) uses a static permittivity of 64. Of two sites it is on the one that is lowest at a charge of −1, by 0.44 eV in PBEsol. Its other charges were started only there, and on another site its levels may differ.", "Aligned by the mean electrostatic potential, HSE06's valence-band top lies 0.57 eV below r²SCAN's, and its conduction-band bottom 0.26 eV above r²SCAN's, whose gap is 3.82 eV with the supercell's settings. These values leave out spin–orbit coupling, which narrows the ground state's gap by 0.05 eV. Unless it is said below, a deep level stays put while those edges move, so its depth changes by that edge's shift.", "The formation energies and levels are from single points in our DFT code with r²SCAN, at the same k-point, on the structures that VASP relaxed: the perfect cell's and the defect's at charges of +3, +2, +1, 0 and −1. The elements' energies are our DFT code's too, as the chemical potentials are. The structures, the spins, the orbitals that decide which states count and the relaxation that follows a capture are VASP's. So are r²SCAN's own gap and band edges above, and the energy by which the perfect crystal traps a carrier, which therefore compares only roughly with the energies here.", "At a charge of −1, it has 3 Te at 2.05 Å and 3 O at 2.58 Å, where O had 3 Te at 2.13 Å and 3 O at 2.58 Å. At a charge of +2, with one unpaired electron and 84% of the atoms' spin on one N and one O, it has 1 O at 1.29 Å and 1 Te at 2.12 Å, where O had 3 Te at 2.13 Å and 3 O at 2.58 Å (of which 2 Te are now 2.49 to 3.74 Å away and 2 O are now 3.26 to 3.43 Å away), and lies 1.4 Å off the site, and one Te atom has moved 0.7 Å off its site. At a charge of +3, it has 1 O at 1.20 Å and 1 Te at 2.22 Å, where O had 3 Te at 2.13 Å and 3 O at 2.58 Å (of which 2 Te are now 2.87 to 3.56 Å away and 2 O are now 3.04 to 3.55 Å away), and lies 1.4 Å off the site, and one Te atom has moved 0.9 Å off its site.", "At a charge of +1 it or the atoms near it can rearrange, but the best such structure that was found misses being stable by 0.78 eV where it comes nearest: it has 1 O at 1.59 Å and 2 Te at 2.06 to 2.12 Å, where O had 3 Te at 2.13 Å and 3 O at 2.58 Å (of which 1 Te is now 3.43 Å away and 2 O are now 2.86 to 3.14 Å away), and lies 1.0 Å off the site.", "At a charge of 0 the defect can capture an electron from the conduction-band bottom, which frees 3.14 eV. The atoms then move, by 2.6 amu^½ Å in mass-weighted distance, and give 1.30 eV to phonons, so the emission peaks at 1.84 eV. Of that relaxation, 0.47 eV is the correction for the cell's size, mostly for the ions' polarisation beyond it. The motion and its forces are only those within the cell. By the forces that set off that motion, the phonons' mean energy is 46 meV, and so the Huang–Rhys factor is 28. That makes the band 0.58 eV wide at half its height in the cold, and 0.68 eV at 300 K. The two states' parabolas cross 0.65 eV up, which is the classical barrier to capture without light. Any error in HSE06's gap passes into these energies. This capture is at the level (0/−1), 1.51 eV above the valence-band top and 3.14 eV below the conduction-band bottom. That isn't among the levels above, since the state at a charge of 0 misses being stable by 0.15 eV where it comes nearest. In that state, with one unpaired electron and 70% of the atoms' spin on one N, it has 3 Te at 2.15 Å and 3 O at 2.60 Å, where O had 3 Te at 2.13 Å and 3 O at 2.58 Å. Stiff modes rule the phonons' mean energy, so the Huang–Rhys factor is a lower bound. The electron is taken from its band's edge, though by this method it first traps itself in this crystal, by 0.46 eV, which would lower the zero-phonon line by as much. In our tests in GaN, this method's emission peaks were 0.15 to 0.9 eV too low.", "The closed shell at a charge of +1 came out unstable beside a stable open one, from whose structure it wasn't started. So a lower form or spin of it may have been missed, and its energy and levels aren't settled.", "These numbers aren't settled, and are only for information. With the Fermi level at the valence-band top, the formation energy came out at 2.85 eV at a charge of +1. Counted from the valence-band top, the runs put the level (+2/−1) at 1.67 eV.", "N₂ and O₂ are taken as no richer than at 1000 K and 1 bar, and all else is at 0 K. With the Fermi level near enough to the valence-band top its energy is below zero, so it would form until it had pushed the Fermi level back.", "With two or more holes, this defect may have a lower structure than the search found, since the atoms around it can then bond or move in more ways than were tried. So the values that this is likeliest to change aren't given, and the others are for the structures that were found."]}, "run_times": {"this_property": ["Our DFT code, r²SCAN single point (48 atoms, 3×3×3 k-mesh): 22 s on 4 vCPUs (Intel Xeon).", "Our DFT code, HSE06 single point (48 atoms, 2×2×2 k-mesh): 2.0 min on 16 vCPUs (Intel Xeon).", "Our DFT code, r²SCAN single point with band energies (48 atoms, 3×3×3 k-mesh, bands at 4 k-points): 21 s on 16 vCPUs (AMD EPYC).", "Our DFT code, r²SCAN DFPT Γ-point phonons, permittivity and Born charges with their ground state (48 atoms, 3×3×3 k-mesh, further k-points of its own for the field's response): 3.2 min on 16 vCPUs (AMD EPYC).", "pydefect, finite-size charge corrections, 23 runs: 2 to 3 s each on 4 vCPUs, summing to 59 s.", "Our DFT code, r²SCAN single point, 6 runs (48 atoms, 1 k-point): from 47 s to 61 s (charged cell) on 4 vCPUs (Intel Xeon), summing to 5.2 min.", "Its runs, timed or not, include those on the perfect crystal, and any on an element, but not those behind its hull of competing phases."]}}